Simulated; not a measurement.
{"formula": "Hf3O3N2", "space_group": "Cm", "property": "point defect", "of": {"defect": "C on N's site", "site": ["N", "2a", 0.5637, 0, 0.3606]}, "method": {"name": "HSE06 supercell at one k-point, with the atoms held where r²SCAN left them after a search in PBEsol, and corrected for its size", "program": "VASP 6.6.1, with our DFT code for the band gap and the permittivities, and pydefect 0.10.1 for the correction"}, "notes": ["The remaining notes are on the crystal's structure and ground state.", "The gap in r²SCAN is typically 20 to 30% too narrow, by our tests."], "caution": "Some of these results are doubtful; see the notes after them.", "structure": {"cell": {"a": 10.568, "b": 3.988, "c": 10.609, "beta": 90.64}, "sites": [["Hf", "2a", 0, 0, 0], ["Hf", "2a", 0.0063, 0, 0.3844], ["Hf", "2a", 0.055, 0, 0.6908], ["Hf", "2a", 0.6798, 0, 0.1912], ["Hf", "2a", 0.7188, 0, 0.4992], ["Hf", "2a", 0.7263, 0, 0.8844], ["O", "2a", 0.1095, 0, 0.1823], ["O", "2a", 0.5532, 0, 0.0202], ["O", "2a", 0.6149, 0, 0.6883], ["O", "2a", 0.8179, 0, 0.3276], ["O", "2a", 0.9054, 0, 0.8198], ["O", "2a", 0.9073, 0, 0.5551], ["N", "2a", 0.1588, 0, 0.8652], ["N", "2a", 0.1623, 0, 0.5205], ["N", "2a", 0.5637, 0, 0.3606], ["N", "2a", 0.8168, 0, 0.0552]], "relaxed_in": "r²SCAN", "starting_structure": "a calculated one from the Alexandria database"}, "values": {"host_band_gap_eV": 4.55, "stable_charges": [3, -1], "further_charges_may_be_stable": true, "transition_levels": [{"charges": "+3/-1", "above_valence_band_eV": 1.51, "below_conduction_band_eV": 3.04}]}, "ground_state": {"method": "r²SCAN", "program": "our DFT code", "energy_above_hull_meV_per_atom": 58, "magnetic_order": "none"}, "notes_on_the_results": {"notes": ["Charges from +3 to −1 were calculated, in a supercell of 80 atoms whose images lie 10.6 Å apart. There, at one mean-value k-point, away from Γ, VASP relaxed 19 defect structures with PBEsol, and then, with r²SCAN, the best at each charge that the defect held. A relaxation stops, often at its first step in the second functional, once it is predicted to gain under 4 meV more in the first or 8 meV in the second, and that gain is counted. One that runs out of steps may have up to 50 meV left. The size correction (after Kumagai and Oba) uses a static permittivity of 13 to 22 by axis. Of three sites it is on the one that is lowest at a charge of −1, by 0.05 and 0.50 eV in PBEsol. Its other charges were started only there, and on another site its levels may differ. Of the four sites that N has, only three were calculated.", "VASP then ran HSE06 on six of the defect's structures and on the perfect cell, with the atoms held. Those are the states that were stable in r²SCAN or might become so, and the hybrid hasn't tested any other charge. The valence-band top is the perfect cell's highest level, moved by r²SCAN's step from its k-point to the true top, and the gap of 4.5 eV is HSE06's by our DFT code. These values leave out spin–orbit coupling, which narrows the ground state's gap by 0.02 eV.", "As the Fermi level rises through the gap, the defect's charge goes from +3 to −1. (+3/−1) lies 1.51 eV above the valence-band top and 3.04 eV below the conduction-band bottom. It takes more than one electron at once (negative U), and there the charge +2 lies 0.09 eV higher, +1 lies 0.44 eV higher and 0 lies 0.03 eV higher.", "Counting from the valence-band top, the study from r²SCAN's energies, in the same gap, has (+3/0) at 1.38 eV; (0/−1) at 1.52 eV.", "At a charge of −1, it has 4 Hf at 2.11 to 2.17 Å, where N had 4 Hf at 2.10 to 2.19 Å. At a charge of +3, it has 1 N at 1.34 Å and 2 Hf at 2.17 to 2.23 Å, where N had 4 Hf at 2.10 to 2.19 Å (of which 2 Hf are now 2.56 to 2.59 Å away), and lies 0.6 Å off the site, and one N atom has moved 0.9 Å towards the defect's site.", "At a charge of +3, HSE06 leaves a force of 0.9 eV/Å, net of any in the perfect cell, on an atom, so that state might gain up to some tenths of an eV by relaxing.", "No charge more positive than +3 was calculated, though it may reach one, so a level may be missing. Only the nearest neighbours are listed, so longer bonds may be left out.", "HSE06 often makes so wide a gap too narrow, by a few tenths of an eV or, in the widest, by over 2 eV, so levels may lie further from one edge or both than is given, and one just inside the true gap may be missed.", "The remaining notes are on the crystal's structure and ground state.", "The crystal lies 58 meV per atom above another structure of this formula, one from our own calculations in space group Cmc2_1."], "on_the_method": {"known_error": "Only two deep acceptors' levels were checked, which were 0.06 and 0.13 eV deeper than measured."}}, "run_times": {"this_property": ["Our DFT code, r²SCAN single point (16 atoms, 48 k-points): 26 s on 4 vCPUs (Intel Xeon).", "Our DFT code, HSE06 single point with band energies (16 atoms, 24 k-points, bands at 5 k-points): 3.0 min on 16 vCPUs (Intel Xeon).", "Our DFT code, r²SCAN single point with band energies (16 atoms, 96 k-points, bands at 4 k-points): 47 s on 4 vCPUs (Intel Xeon).", "Our DFT code, r²SCAN DFPT Γ-point phonons, permittivity and Born charges with their ground state (16 atoms, 48 k-points, further k-points of its own for the field's response): 94 s on 16 vCPUs (Intel Xeon).", "pydefect, finite-size charge corrections, 30 runs: 1 to 4 s each on 4 vCPUs, summing to 74 s.", "Its runs, timed or not, include those on the perfect crystal, and the semilocal search for the defect's structures."]}}